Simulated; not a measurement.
{"formula": "SrBe2F6", "space_group": "C2/c", "property": "refractive index and optical absorption", "method": {"name": "r²SCAN by independent particles, moved to HSE06's gap, without excitons, local fields, phonons or spin–orbit coupling", "program": "dft", "known_error": "In our tests on 54 crystals with direct gaps over 1.2 eV, it missed the refractive index measured below the gap by 3% on average, while Abbe numbers were about a quarter too high, and absorption near the edge was often only half the measured."}, "notes": ["The onsets rest on HSE06's gap, which is too narrow in such halides, and leave out excitons, which lower a real edge and so take back part of that error. In our tests on five, that gap lay from 1.5 eV under the measured edge of absorption to 0.3 above it.", "The remaining notes are on the crystal's structure and ground state.", "The gap of a halide in r²SCAN is typically 25 to 35% too narrow, by our tests."], "caution": "The crystal's structure or ground state is in some doubt; see the notes after the results.", "structure": {"cell": {"a": 11.274, "b": 9.219, "c": 4.852, "beta": 125.36}, "sites": [["Sr", "4e", 0, 0.1854, 0.25], ["Be", "8f", 0.1974, 0.4326, 0.0198], ["F", "8f", 0.139, 0.0431, 0.7749], ["F", "8f", 0.1329, 0.4386, 0.628], ["F", "8f", 0.1582, 0.2947, 0.1161]], "relaxed_in": "r²SCAN", "starting_structure": "a calculated one from the Alexandria database"}, "values": {"refractive_index_at_long_wavelengths": 1.42, "electronic_permittivity": 2.0, "refractive_index_at_589_nm": 1.42, "birefringence_at_long_wavelengths": 0.004, "birefringence_at_589_nm": 0.004, "abbe_number": 130, "onset_of_direct_absorption_at_1_per_μm_eV": 9.88, "onset_above_band_gap_eV": 0.23, "onset_of_direct_absorption_at_10_per_μm_eV": 10.97, "direct_absorption_at_589_nm_per_μm": 0, "efficiency_of_an_ideal_solar_cell_0.5_μm_thick_by_direct_absorption_percent": 0.0}, "ground_state": {"method": "r²SCAN", "program": "dft", "energy_above_hull_meV_per_atom": 55, "magnetic_order": "none"}, "notes_on_the_results": {"notes": ["Every transition is moved up by 1.40 eV, which makes the least direct gap 9.70 eV, as in HSE06. The band gap in HSE06 is 9.65 eV, and without phonons nothing is absorbed between the two.", "The transition across r²SCAN's least direct gap, at Γ, is allowed: its Kane energy 2|p|²/m is 1.03 eV, as a mean over polarisations. That is summed over the 2 transitions within about 0.03 eV of the lowest.", "Some polarisation reaches 1 per μm at 9.72 eV, and at 10.34 eV all of them do, a spread of 0.61 eV. The first polarisation lies at 9° from c and the last perpendicular to the bc plane, 79° apart.", "Up to 17 eV, the mean ε₂, smoothed by 0.1 eV, has a peak of 1.9 at 13.8 eV.", "The remaining notes are on the crystal's structure and ground state.", "The crystal's relaxation moved far from the starting structure."]}, "run_times": {"this_property": ["HSE06 single point with band energies (18 atoms, 24 k-points, bands at 2 k-points): 13 s on 16 vCPUs (Intel Xeon).", "r²SCAN single point with independent-particle optics (18 atoms, 81 k-points, 123 bands, k·p interpolation between the k-points): 91 s on 4 vCPUs (Intel Xeon).", "r²SCAN single point with independent-particle optics (18 atoms, 81 k-points, 1 k-point for the optics, 50 empty bands): 24 s on 4 vCPUs (Intel Xeon).", "Together these used 11 vCPU-minutes."]}}